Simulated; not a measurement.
{"series": "The transition-metal-rich antiphase boundary on (1 1 1), with the vector 1/2[1 -1 1], in CsCl type conductors", "what_changes": "the conductor", "about": "These values are gathered from the members' own records, and the series may have further members that aren't given here. A pair of members is compared in the methods that have both. The methods disagree on it if two put it in opposite orders, each by more than any stated margin, and it's otherwise too close to tell if one is within that margin. Signs are counted likewise. A percentage is null where the mean size is within the margin. Agreement between methods doesn't show that they're right.", "quantities": [{"quantity": "the specific resistance at 300 K, in fΩ m²", "methods_and_checks": [{"for": ["CoAl (CsCl type)"], "about": "A resistance is from the Landauer transmission, and leaves out the perfect crystals' ballistic one. We found no usable measurement of the resistance of a boundary or fault in such a compound. On elemental metals' clean boundaries this method missed its lab check, as in earlier studies, since real polycrystals resisted up to several times as much. These energies haven't been compared with measurements."}, {"for": ["IrAl (CsCl type)", "NiAl (CsCl type)", "OsAl (CsCl type)", "RhAl (CsCl type)", "RuAl (CsCl type)"], "about": "Plane-wave DFT, of a sharp fault that r²SCAN relaxed. A resistance is from the Landauer transmission, and leaves out the perfect crystals' ballistic one. We found no usable measurement of the resistance of a boundary or fault in such a compound. On elemental metals' clean boundaries this method missed its lab check, as in earlier studies, since real polycrystals resisted up to several times as much. These energies haven't been compared with measurements."}], "members": [{"member": "CoAl (CsCl type)"}, {"member": "IrAl (CsCl type)", "note": "In r²SCAN, PBEsol, LAK and PBEsol+SOC: a crystal's potential in the slab strays from its bulk's by over 0.15 eV somewhere, so the slab may be too short.", "r²SCAN": 4.8, "PBEsol": 4.26, "LAK": 6.26, "PBEsol+SOC": 5.72}, {"member": "NiAl (CsCl type)", "r²SCAN": 0.284, "PBEsol": 0.283, "LAK": 0.292}, {"member": "OsAl (CsCl type)", "r²SCAN": 3.59, "PBEsol": 3.36, "LAK": 3.76, "PBEsol+SOC": 3.08}, {"member": "RhAl (CsCl type)", "note": "In r²SCAN and LAK: a crystal's potential in the slab strays from its bulk's by over 0.15 eV somewhere, so the slab may be too short.", "r²SCAN": 1.43, "PBEsol": 1.45, "LAK": 1.45}, {"member": "RuAl (CsCl type)", "r²SCAN": 3.4, "PBEsol": 3.19, "LAK": 3.67}]}]}